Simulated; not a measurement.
{"formula": "Mn2Si", "space_group": "P-62m", "property": "orbital make-up of the electronic states", "method": {"name": "r²SCAN, with Löwdin's projections of the states", "program": "our DFT code", "known_error": "In our tests on 61 crystals, our DFT code and VASP agreed within 0.05 eV on a centre and 1 point on a share nine times in ten, but another choice of orbitals often changes a share by 10 to 60% of itself, and typically moves a centre by 0.1 eV, or by 0.3 for an early metal's d and 0.7 for a metal's p."}, "notes": ["Our DFT code projects the states on free atoms' orbitals, made orthogonal by Löwdin's method, and our own script averages over energy, so counts and shares are approximate.", "A shell's centre is the mean energy of the middle 80% of its filled states, over all its element's atoms, and its marks are the means around their 10% and 90% points. Its count includes its share of the bonds, so a formally empty shell has one too.", "Energies are from the Fermi level, and states are counted down to −12 eV, or −17 for Si 3p. A shell may have gaps between its marks, so its centre is a mean and needn't be a level. Weight in a distant band can pull a mark far out, and the centre too.", "Densities of states are of both spins, and are converged to about 5%, except beside narrow peaks and in dips. Those at the Fermi level are averaged over about 0.1 eV, so beside a steep edge they take in its tail.", "The rest of the states lies in shells that aren't named, such as most elements' outer s, or in no orbital, as between the atoms. Most metals' empty p shells aren't projected on, so their neighbours' counts and shares take in part of that weight.", "The remaining notes are on the crystal's structure and ground state.", "r²SCAN can give a metal moments that are too large, or that the real one lacks, and can choose the wrong order.", "r²SCAN's large moments on Mn made several metals' volumes over 5% too large in our tests."], "structure": {"cell": {"a": 6.424, "c": 3.28}, "sites": [["Mn", "3f", 0.3987, 0, 0], ["Mn", "3g", 0.7395, 0, 0.5], ["Si", "1a", 0, 0, 0], ["Si", "2d", "1/3", "2/3", 0.5]], "relaxed_in": "r²SCAN", "starting_structure": "a calculated one from the Open Quantum Materials Database"}, "values": {"filled_shells": {"Mn 3d": {"electrons_per_atom": 5.8, "centre_eV": -2.33, "lower_mark_eV": -4.5, "upper_mark_eV": -0.7}, "Si 3p": {"electrons_per_atom": 3.2, "centre_eV": -3.88, "lower_mark_eV": -6.2, "upper_mark_eV": -1.5}}, "states_at_the_fermi_level_per_eV_per_atom": 0.35, "mean_states_per_eV_per_atom_in_ranges_from_the_fermi_level": {"−1.5 to 0 eV": 0.9, "−0.3 to 0 eV": 0.48, "0 to 0.3 eV": 0.3, "0 to 1.5 eV": 0.51}, "shares_at_the_fermi_level_percent": {"Mn 3d": 76, "Si 3p": 13, "the rest": 11}, "states_at_the_fermi_level_per_eV_per_atom_of_its_element": {"Mn 3d": 0.4, "Si 3p": 0.14}}, "ground_state": {"method": "r²SCAN", "program": "our DFT code", "energy_above_hull_meV_per_atom": 29, "magnetic_order": "ferromagnetic"}, "notes_on_the_results": {"notes": ["Within 1.5 eV of the Fermi level the density of states, per eV and atom and averaged over about 0.1 eV, is highest (1.52) at −1.10 eV. It stays above half of that from −2.73 to −0.48 eV, which reaches beyond those 1.5 eV. Within 1.5 eV of the Fermi level it is lowest (0.24) at +0.30 eV."]}, "run_times": {"this_property": ["Our DFT code, r²SCAN single point with density of states (9 atoms, 539 k-points, 2,880-point k-mesh for the density of states, spin-polarised): 31 s on 16 vCPUs (AMD EPYC)."]}}